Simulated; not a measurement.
{"formula": "TaRu3", "space_group": "P-6m2", "property": "Mössbauer parameters", "of": {"nucleus": "99Ru"}, "method": {"name": "r²SCAN", "program": "dft", "known_error": "In our tests its isomer shifts missed 11 measured ones by 0.06 mm/s on average, of a range of 1.9."}, "notes": ["The parameters are for atoms at rest. Velocities are for the γ ray of 89.4 keV. The coupling is eQVzz, for the excited level's tabulated quadrupole moment Q of +231 mb (Stone, IAEA, INDC(NDS)-0833, 2021). A site's number counts its element's sites in the structure's order.", "The isomer shift is against Ru metal, from the density at the nucleus by a straight line that is fitted to the measured shifts of 11 sites. Four of those are complex ions, which we calculated in salts of our own choice. We haven't compared this nucleus's calculated couplings with measured ones.", "Spin–orbit coupling is left out, which can move the gradients at and beside Ta. In our tests it moved some heavy elements' by next to nothing, and Bi's in Bi₂Se₃ by over half."], "caution": "The crystal's structure or ground state is in some doubt; see the notes after the results.", "values": {"sites": {"Ru1": {"isomer_shift_mm_per_s": 0.02, "quadrupole_coupling_mm_per_s": -0.36, "Vzz_1e21_V_per_m2": -4.61, "asymmetry": 0, "Vzz_axis": "along c"}, "Ru2": {"isomer_shift_mm_per_s": 0.0, "quadrupole_coupling_mm_per_s": -0.13, "Vzz_1e21_V_per_m2": -1.64, "asymmetry": 0, "Vzz_axis": "along c"}}, "mean_isomer_shift_mm_per_s": 0.01}, "structure": {"cell": {"a": 2.754, "c": 8.909}, "sites": [["Ta", "1a", 0, 0, 0], ["Ru", "1b", 0, 0, 0.5], ["Ru", "2h", "1/3", "2/3", 0.2661]], "relaxed_in": "r²SCAN", "starting_structure": "an ordered model of a disordered alloy, made by putting other elements into a structure from the Materials Project or the Crystallography Open Database and relaxing it with the learned potential PET-OMat"}, "ground_state": {"method": "r²SCAN", "program": "dft", "energy_above_hull_meV_per_atom": 311, "magnetic_order": "none"}, "notes_on_the_results": {"notes": ["By Löwdin's projections, Ru1's d orbitals hold 7.18 electrons, and dxy + dx²−y² − (dxz + dyz)/2 − dz² is −0.02, with z along the axis of Vzz; Ru2's d orbitals hold 7.21 electrons, and dxy + dx²−y² − (dxz + dyz)/2 − dz² is −0.03, with z along the axis of Vzz. These counts move charge from anions to cations, so they compare only between sites with like neighbours, and to about 0.03 electron. A positive imbalance makes Vzz more positive, but uneven p orbitals, which aren't counted, often outweigh it.", "The remaining notes are on the crystal's structure and ground state.", "Another structure of this formula, one from the Materials Project in space group Pm-3m, lies 246 meV per atom below the crystal."]}, "run_times": {"this_property": ["r²SCAN single point with electric field gradients (4 atoms, 20,800 k-points): 15 s on 16 vCPUs (AMD EPYC).", "r²SCAN single point with electric field gradients (4 atoms, 8,100 k-points): 21 s on 4 vCPUs (AMD EPYC).", "r²SCAN single point (4 atoms, 4,608 k-points): 22 s on 4 vCPUs (AMD EPYC).", "Together these used 6.9 vCPU-minutes."]}}